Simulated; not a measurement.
{"formula": "Pd5ZnSb", "space_group": "P4/mmm", "property": "optical response and colour of a metal", "method": {"name": "r²SCAN", "program": "dft", "known_error": "In our tests on 21 metals, its reflectance near 633 nm missed the measured one by 4 percentage points in the median, but by 19 to 28 in copper, TiN and AuAl₂, and in an earlier test by 38 in VN."}, "notes": ["The spectrum is that of independent particles, without local fields or spin–orbit coupling. The free electrons' damping isn't calculated, but taken as 0.1 eV. The transitions between bands are smeared by 0.1 eV, and their lifetimes, which would smooth peaks and dips, are left out.", "A reflectance is a flat surface's at normal incidence, and the colour is that of its mirror reflection in daylight. They and ε are means over polarisations. The film is free-standing and has that mean ε, and the sunlight is AM1.5G. The sphere is far smaller than the wavelength, and a value for a range is a mean over photon energy.", "The lowest plasmon is taken as the first energy at which ε₁ rises through zero with an ε₂ under 2, or under 5 if that zero is sharp."], "values": {"unscreened_plasma_energy_of_free_electrons_eV": 5.14, "least_unscreened_plasma_energy_over_polarisations_eV": 4.74, "polarisation_of_plasmon_and_onset": "along c", "lowest_plasmon_eV": null, "interband_onset_eV": null, "reflectance_percent": {"450 nm": 59, "550 nm": 64, "633 nm": 64, "650 nm": 63}, "permittivity_at_633_nm": {"ε1": -8.1, "ε2": 26}, "interband_ε2": {"0.5 eV": 15, "0.75 eV": 21, "1 eV": 31, "1.25 eV": 44, "1.5 eV": 35, "2 eV": 25, "3 eV": 10, "5 eV": 4.7}, "plasmonic_quality_−ε1/ε2_at_633_nm": 0.31, "colour_CIELAB": {"L*": 84, "a*": -1, "b*": 3, "C*": 4}, "sunlight_absorbed_by_an_opaque_piece_percent": 36, "daylight_through_a_10_nm_film_percent": 20, "width_of_hyperbolic_range_eV": 0.0, "absorption_of_a_small_sphere_in_water_um2_per_um3": {"400 to 700 nm": 17, "700 to 1350 nm": 4.0}, "mean_interband_ε2_from_800_to_2500_nm": 31}, "structure": {"cell": {"a": 4.008, "c": 7.177}, "sites": [["Pd", "1a", 0, 0, 0], ["Pd", "4i", 0, 0.5, 0.2596], ["Zn", "1c", 0.5, 0.5, 0], ["Sb", "1b", 0, 0, 0.5]], "relaxed_in": "r²SCAN", "starting_structure": "a calculated one from the Open Quantum Materials Database"}, "ground_state": {"method": "r²SCAN", "program": "dft", "energy_above_hull_meV_per_atom": 35, "magnetic_order": "none"}, "notes_on_the_results": {"notes": ["The free electrons' plasma energy is 5.14 eV (4.7 across c and 5.9 along c). The plasmon is given for light polarised along c, where the crystal conducts best. That polarisation's ε₁ first rises through zero at 0.90 eV, but with an ε₂ of 19 that is too damped to count as a plasmon. That polarisation has no plasmon up to 24 eV.", "Up to 8 eV, the mean ε₂ of the transitions between bands has a local peak of 48 at 1.2 eV. For light polarised along c, the ε₂ of the transitions between bands is already over 1 at 0.3 eV, the lowest energy that is looked at, so no onset is given.", "At 633 nm, depending on the polarisation, it reflects 62% across c and 67% along c, a contrast of 4 points by the unrounded values.", "The absorption of a small sphere of it in water has no strong, clear peak between 0.5 and 5 eV, but rises to 86 μm² per μm³ by 5 eV. The sphere's plasmon needs ε₁ near −3.5 and a small ε₂.", "From 7.22 eV to 8 eV, the highest that is looked at, ε₁ is negative for one polarisation and positive for another, and that is the widest of several such stretches. But to count as hyperbolic it has to be larger in size than ε₂ in both, and no such range is 0.05 eV wide. Within that stretch it comes nearest at 7.97 eV, where ε is 0.49 + 3.2i across c and −0.48 + 3.1i along c."]}, "run_times": {"this_property": ["r²SCAN single point with independent-particle optics (7 atoms, 486 k-points, 120 bands, k·p interpolation between the k-points): 1.7 min on 4 vCPUs (AMD EPYC)."]}}